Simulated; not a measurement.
{"formula": "NiPdCuGa", "space_group": "I-4m2", "property": "optical response and colour of a metal", "method": {"name": "r²SCAN", "program": "dft", "known_error": "In our tests on 21 metals, its reflectance near 633 nm missed the measured one by 4 percentage points in the median, but by 19 to 28 in copper, TiN and AuAl₂, and in an earlier test by 38 in VN."}, "notes": ["The spectrum is that of independent particles, without local fields or spin–orbit coupling. The free electrons' damping isn't calculated, but taken as 0.1 eV. The transitions between bands are smeared by 0.1 eV, and their lifetimes, which would smooth peaks and dips, are left out.", "A reflectance is a flat surface's at normal incidence, and the colour is that of its mirror reflection in daylight. They and ε are means over polarisations. The film is free-standing and has that mean ε, and the sunlight is AM1.5G. The sphere is far smaller than the wavelength, and a value for a range is a mean over photon energy.", "r²SCAN puts the filled d bands of Cu too high, so any transitions from them begin too low, in a true metal by some tenths of an eV.", "The lowest plasmon is taken as the first energy at which ε₁ rises through zero with an ε₂ under 2, or under 5 if that zero is sharp. The strongest peak of energy loss can lie far higher. Over 8 eV ε₁ often grazes zero, so the plasmon can be many eV wide, and another zero could have counted. Its energy hasn't been tested against measurement."], "values": {"unscreened_plasma_energy_of_free_electrons_eV": 6.63, "least_unscreened_plasma_energy_over_polarisations_eV": 5.64, "polarisation_of_plasmon_and_onset": "along c", "lowest_plasmon_eV": 12.72, "interband_onset_eV": null, "reflectance_percent": {"450 nm": 57, "550 nm": 54, "633 nm": 60, "650 nm": 61}, "permittivity_at_633_nm": {"ε1": -6.4, "ε2": 16}, "interband_ε2": {"0.5 eV": 13, "0.75 eV": 14, "1 eV": 21, "1.25 eV": 21, "1.5 eV": 19, "2 eV": 14, "3 eV": 9.7, "5 eV": 6.2}, "plasmonic_quality_−ε1/ε2_at_633_nm": 0.41, "colour_CIELAB": {"L*": 79, "a*": 2, "b*": -1, "C*": 3}, "sunlight_absorbed_by_an_opaque_piece_percent": 36, "daylight_through_a_10_nm_film_percent": 29, "width_of_hyperbolic_range_eV": 0.0, "absorption_of_a_small_sphere_in_water_um2_per_um3": {"400 to 700 nm": 20, "700 to 1350 nm": 5.3}, "mean_interband_ε2_from_800_to_2500_nm": 18}, "structure": {"cell": {"a": 3.852, "c": 6.781}, "sites": [["Ni", "2a", 0, 0, 0], ["Pd", "2b", 0, 0, 0.5], ["Cu", "2c", 0, 0.5, 0.25], ["Ga", "2d", 0, 0.5, 0.75]], "relaxed_in": "r²SCAN", "starting_structure": "a calculated one from the Alexandria database"}, "ground_state": {"method": "r²SCAN", "program": "dft", "energy_above_hull_meV_per_atom": 39, "magnetic_order": "none"}, "notes_on_the_results": {"notes": ["The free electrons' plasma energy is 6.63 eV (5.6 across c and 8.3 along c). The plasmon is given for light polarised along c, where the crystal conducts best. That polarisation's ε₁ first rises through zero at 4.65 eV, but with an ε₂ of 6.0 that is too damped to count as a plasmon. The lowest zero that is sharp, or has little loss, is the plasmon at 12.72 eV.", "Up to 8 eV, the mean ε₂ of the transitions between bands has local peaks of 21 at 1.2 eV and 7.5 at 5.4 eV. For light polarised along c, the ε₂ of the transitions between bands is already over 1 at 0.3 eV, the lowest energy that is looked at, so no onset is given. A clear window, in which it stays under 1 just above the plasmon, is looked for only where the plasmon lies under 5 eV.", "At 633 nm, by axis, ε is −3.8 + 16i across c and −12 + 14i along c. Depending on the polarisation, it reflects 55% across c and 68% along c, a contrast of 13 points.", "Between 0.5 and 5 eV, a small sphere of it in water absorbs with its most prominent peak at 4.40 eV, where its cross-section for each volume is 63 μm² per μm³ and ε is −0.45 + 5.7i for the polarisation that absorbs most. The sphere's plasmon needs ε₁ near −3.5 and a small ε₂.", "From 5.29 eV to 5.97 eV, ε₁ is negative for one polarisation and positive for another, and that is the widest of several such stretches. But to count as hyperbolic it has to be larger in size than ε₂ in both, and no such range is 0.05 eV wide. Within that stretch it comes nearest at 5.47 eV, where ε is 0.82 + 7.4i across c and −0.77 + 7.0i along c."]}, "run_times": {"this_property": ["r²SCAN single point with independent-particle optics (4 atoms, 1,152 k-points, 288-point k-mesh for the optics, 63 bands, k·p interpolation between the k-points): 50 s on 4 vCPUs (AMD EPYC)."]}}